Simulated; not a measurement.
{"formula": "LiCu2F4", "space_group": "P2_1/m", "property": "effective masses", "method": {"name": "r²SCAN without spin–orbit coupling or phonons, as the bare bands' conductivity masses, averaged over each edge's carriers at 300 K", "program": "The DFT code and BoltzTraP2 26.3.1"}, "notes": ["A carrier's mass is the harmonic mean over directions.", "The distance to the next band is the least at one k-point, among the states within 0.1 eV of the edge.", "The moments are held in their order, which a real crystal may have lost at 300 K. Another order, even of nearly the same energy, can halve or double a heavy mass.", "Values are capped at 50 mₑ. A heavier mass is only rough, and the interpolation's noise can make it far too light.", "Coordinates of k are in the reciprocal axes of the conventional cell.", "The remaining notes are on the crystal's structure and ground state.", "r²SCAN can choose the wrong magnetic order, or give one to a crystal that really has none."], "caution": "Some of these results are doubtful; see the notes after them.", "structure": {"cell": {"a": 3.128, "b": 9.859, "c": 5.059, "beta": 94.48}, "sites": [["Li", "2e", 0.1333, 0.25, 0.8064], ["Cu", "4f", 0.3379, 0.5763, 0.7308], ["F", "2a", 0, 0, 0], ["F", "2e", 0.6335, 0.25, 0.0522], ["F", "4f", 0.2826, 0.1138, 0.5582]], "relaxed_in": "r²SCAN", "starting_structure": "a calculated one from the Alexandria database"}, "values": {"electron_mass_mₑ": 9.1, "electron_masses_by_direction_mₑ": {"at 2° from [10−1]": 3.3, "at 28° from the normal to the bc plane": "over 50", "along b": "over 50"}, "electron_density_of_states_mass_mₑ": 16, "effective_density_of_conduction_states_at_300_K_per_cm3": 1.7e+21, "conduction_bottom_at": "near k = (0.31, 0.44, 0.36)", "distance_to_the_next_conduction_band_of_its_spin_eV": 1.15, "hole_mass_mₑ": 26, "hole_masses_by_direction_mₑ": {"along [10−1]": 9.1, "at 25° from [101]": "over 50", "along b": "over 50"}, "hole_density_of_states_mass_mₑ": 26, "effective_density_of_valence_states_at_300_K_per_cm3": 3.3e+21, "valence_top_at": "near k = (0.31, 0.44, 0.36)", "distance_to_the_next_valence_band_of_its_spin_eV": 0.71}, "ground_state": {"method": "r²SCAN", "program": "dft", "energy_above_hull_meV_per_atom": 99, "magnetic_order": "antiferromagnetic"}, "notes_on_the_results": {"notes": ["Electrons, whose edge lies at a point near k = (0.31, 0.44, 0.36): 3.30 mₑ at 2° from [10−1], 64 at 28° from the normal to the bc plane and 84 along b, with a harmonic mean of 9.08. Their density-of-states mass, with all bands and valleys, is 16.4 mₑ. At the edge's own wavevector, the next band of its spin lies 4.13 eV higher. Among the states within 0.1 eV of the edge, that vertical distance falls to about 1.15 eV.", "Holes, whose edge lies at a point near k = (0.31, 0.44, 0.36): 9.14 mₑ along [10−1], 180 at 25° from [101] and 460 along b, with a harmonic mean of 25.6. Their density-of-states mass, with all bands and valleys, is 26.0 mₑ. At the edge's own wavevector, the next band of its spin lies 0.85 eV lower. Among the states within 0.1 eV of the edge, that vertical distance falls to about 0.71 eV.", "The gap of these bands, 0.35 eV, is well under HSE06's, 0.67, but HSE06 can overstate the gaps of such compounds, so either may be the nearer.", "The remaining notes are on the crystal's structure and ground state.", "Without a U, the gap in r²SCAN of a compound with moments on an open d shell can be several times too narrow."], "on_the_method": {"known_error": "We have no test on magnets or on bands as narrow as its electrons' and holes', whose masses depend strongly on the functional, and whose real carriers often hop as small polarons."}}, "run_times": {"this_property": ["r²SCAN single point with band energies, 5 runs (14 atoms, 252 k-points, spin-polarised): from 19 s (bands at 2 k-points) to 40 s (bands at 170 k-points) on 16 vCPUs, summing to 2.3 min.", "BoltzTraP2, band interpolation and Boltzmann transport (14 atoms, 4 bands, 431 irreducible k-points): 6 s on 4 vCPUs (AMD EPYC).", "Together these used 38 vCPU-minutes."]}}